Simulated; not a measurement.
{"formula": "Zr4CoCu", "space_group": "P4/mcc", "property": "orbital make-up of the electronic states", "method": {"name": "r²SCAN, with Löwdin's projections of the states", "program": "our DFT code", "known_error": "In our tests on 61 crystals, our DFT code and VASP agreed within 0.05 eV on a centre and 1 point on a share nine times in ten, but another choice of orbitals often changes a share by 10 to 60% of itself, and typically moves a centre by 0.1 eV, or by 0.3 for an early metal's d and 0.7 for a metal's p."}, "notes": ["Our DFT code projects the states on free atoms' orbitals, made orthogonal by Löwdin's method, and our own script averages over energy, so counts and shares are approximate.", "A shell's centre is the mean energy of the middle 80% of its filled states, over all its element's atoms, and its marks are the means around their 10% and 90% points. Its count includes its share of the bonds, so a formally empty shell has one too.", "Energies are from the Fermi level, and states are counted down to −12 eV, or −17 for Zr 4d. A shell may have gaps between its marks, so its centre is a mean and needn't be a level. Weight in a distant band can pull a mark far out, and the centre too.", "Densities of states are of both spins, and are converged to about 5%, except beside narrow peaks and in dips. Those at the Fermi level are averaged over about 0.1 eV, so beside a steep edge they take in its tail.", "The rest of the states lies in shells that aren't named, such as most elements' outer s, or in no orbital, as between the atoms. Most metals' empty p shells aren't projected on, so their neighbours' counts and shares take in part of that weight.", "The remaining notes are on the crystal's structure and ground state.", "r²SCAN puts the magnetic metals Cr, Fe and Co too low in energy beside many of their compounds, so one that has been made can seem unstable, most of all where that element is among its competing phases."], "caution": "The crystal's structure or ground state is in some doubt; see the notes after the results.", "values": {"filled_shells": {"Zr 4d": {"electrons_per_atom": 3.1, "centre_eV": -1.57, "lower_mark_eV": -3.7, "upper_mark_eV": -0.3}, "Co 3d": {"electrons_per_atom": 7.9, "centre_eV": -1.99, "lower_mark_eV": -2.9, "upper_mark_eV": -0.8}, "Cu 3d": {"electrons_per_atom": 9.6, "centre_eV": -3.64, "lower_mark_eV": -4.1, "upper_mark_eV": -2.7}}, "states_at_the_fermi_level_per_eV_per_atom": 0.96, "mean_states_per_eV_per_atom_in_ranges_from_the_fermi_level": {"−1.5 to 0 eV": 1.18, "−0.3 to 0 eV": 1.03, "0 to 0.3 eV": 1.19, "0 to 1.5 eV": 1.07}, "shares_at_the_fermi_level_percent": {"Zr 4d": 69, "Co 3d": 12, "Cu 3d": 2, "the rest": 17}, "states_at_the_fermi_level_per_eV_per_atom_of_its_element": {"Zr 4d": 0.99, "Co 3d": 0.69, "Cu 3d": 0.094}}, "structure": {"cell": {"a": 6.472, "c": 5.36}, "sites": [["Zr", "8m", 0.1564, 0.3257, 0], ["Co", "2a", 0, 0, 0.25], ["Cu", "2c", 0.5, 0.5, 0.25]], "relaxed_in": "r²SCAN", "starting_structure": "a calculated one from the Alexandria database"}, "ground_state": {"method": "r²SCAN", "program": "our DFT code", "energy_above_hull_meV_per_atom": 29, "magnetic_order": "antiferromagnetic", "kind_of_order_is_decided_in_this_method": false}, "notes_on_the_results": {"notes": ["Within 1.5 eV of the Fermi level the density of states, per eV and atom and averaged over about 0.1 eV, is highest (1.81) at −0.65 eV. It stays above half of that from −1.63 to +0.83 eV, which reaches beyond those 1.5 eV. Within 1.5 eV of the Fermi level it is lowest (0.86) at +0.90 eV.", "The remaining notes are on the crystal's structure and ground state.", "The magnetic order is undecided, since the lowest states are too close to rank with confidence. DFT often gives a metal weak moments that the real one lacks, so this one's may not be real."]}, "run_times": {"this_property": ["Our DFT code, r²SCAN single point with density of states (24 atoms, 6×6×6 k-mesh, 10×10×10 k-mesh for the density of states, spin-polarised): 2.7 min on 16 vCPUs (AMD EPYC)."]}}